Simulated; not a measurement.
{"formula": "Sr2PaScSb4", "space_group": "P2/m", "property": "Mössbauer parameters", "of": {"nucleus": "121Sb"}, "method": {"name": "r²SCAN+rVV10", "program": "dft", "known_error": "In our tests its isomer shifts missed 16 measured ones by 0.5 mm/s on average, and its quadrupole couplings missed 83 measured ones of various elements, three of them Sb's, by 10% in the median."}, "notes": ["The parameters are for atoms at rest. Velocities are for the γ ray of 37.13 keV. The coupling is eQVzz, for the ground level's tabulated quadrupole moment Q of −543 mb (Stone, IAEA, INDC(NDS)-0833, 2021). A site's number counts its element's sites in the structure's order.", "The isomer shift is against InSb, from the density at the nucleus by a straight line that is fitted to the measured shifts of 16 sites. In our tests that line put InSb itself at +0.47 mm/s, and not at zero. How well it ranks similar crystals hasn't been tested.", "Spin–orbit coupling is left out, which can move the gradients at and beside Pa and Sb. In our tests it moved some heavy elements' by next to nothing, and Bi's in Bi₂Se₃ by over half.", "The remaining notes are on the crystal's structure and ground state.", "Few compounds of Pa have been made, so a missing competing phase is likelier than usual.", "The ground state's two gaps alone don't show whether spin–orbit coupling has inverted the bands.", "With spin–orbit coupling a gap in r²SCAN+rVV10 is usually too narrow, unless the bands are inverted, so it needn't be nearer the real one than the gap without."], "caution": "The crystal's structure or ground state is in some doubt; see the notes after the results.", "values": {"sites": {"Sb1": {"isomer_shift_mm_per_s": 1.03, "quadrupole_coupling_mm_per_s": -1.8, "Vzz_1e21_V_per_m2": 4.1, "asymmetry": 0.49, "Vzz_axis": "along its bonds to Sc and Sr"}, "Sb2": {"isomer_shift_mm_per_s": 1.04, "quadrupole_coupling_mm_per_s": 2.65, "Vzz_1e21_V_per_m2": -6.05, "asymmetry": 0.18, "Vzz_axis": "along its bonds to Pa and Sr"}}, "mean_isomer_shift_mm_per_s": 1.04}, "structure": {"cell": {"a": 7.614, "b": 4.474, "c": 7.934, "beta": 108.94}, "sites": [["Sr", "1a", 0, 0, 0], ["Sr", "1e", 0.5, 0.5, 0], ["Pa", "1f", 0, 0.5, 0.5], ["Sc", "1g", 0.5, 0, 0.5], ["Sb", "2m", 0.2436, 0, 0.7187], ["Sb", "2n", 0.264, 0.5, 0.2853]], "relaxed_in": "r²SCAN+rVV10", "starting_structure": "a calculated one from the Alexandria database"}, "ground_state": {"method": "r²SCAN+rVV10", "program": "dft", "energy_above_hull_meV_per_atom": 21, "magnetic_order": "none"}, "notes_on_the_results": {"notes": ["By Löwdin's projections, Sb1's valence shell holds 1.48 s and 3.78 p electrons, of which the p orbital along the axis of Vzz holds 1.28 electrons, and the two across it 1.25 each on average; Sb2's valence shell holds 1.53 s and 3.89 p electrons, of which the p orbital along the axis of Vzz holds 1.28 electrons, and the two across it 1.31 each on average. These counts move charge from anions to cations, so they compare only between sites with like neighbours, and to about 0.03 electron. In our tests an imbalance of under 0.2 electron followed the gradient poorly. In a few test crystals an s electron was worth about −19 mm/s of shift, and a p electron +1.", "The remaining notes are on the crystal's structure and ground state.", "In r²SCAN+rVV10, a gap as narrow as this crystal's is often half the real one, or less."]}, "run_times": {"this_property": ["r²SCAN+rVV10 single point with electric field gradients (8 atoms, 144 k-points): 38 s on 4 vCPUs (Intel Xeon).", "r²SCAN+rVV10 single point (8 atoms, 144 k-points): 55 s on 4 vCPUs (Intel Xeon).", "Together these used 6.2 vCPU-minutes."]}}